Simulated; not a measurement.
{"formula": "Ba2AgSb", "space_group": "Fm-3m", "property": "point defect", "of": {"defect": "Se on Sb's site"}, "method": {"name": "HSE06 supercell at one k-point, with the atoms held where r²SCAN+rVV10 left them after a search in PBEsol, and corrected for its size", "program": "VASP 6.6.1, with our DFT code for the band gap and the permittivities, and pydefect 0.10.1 for the correction"}, "notes": ["Charges from +1 to −1 were calculated, in a supercell of 48 atoms whose images lie 11.7 Å apart. There, at one mean-value k-point, away from Γ, VASP relaxed ten defect structures with PBEsol, and then, with r²SCAN+rVV10, the best at each charge that the defect held. A relaxation stops, often at its first step in the second functional, once it is predicted to gain under 4 meV more in the first or 8 meV in the second, and that gain is counted. One that runs out of steps may have up to 50 meV left. The size correction (after Kumagai and Oba) uses a static permittivity of 34.", "Only the nearest neighbours are listed, so longer bonds may be left out.", "A shallow level's depth isn't the hybrid's own, since the model takes its mass and permittivity from the study in r²SCAN."], "caution": "Some of these results are doubtful; see the notes after them.", "structure": {"cell": {"a": 8.259}, "sites": [["Ba", "8c", 0.25, 0.25, 0.25], ["Ag", "4a", 0, 0, 0], ["Sb", "4b", 0.5, 0.5, 0.5]], "relaxed_in": "r²SCAN+rVV10", "starting_structure": "a calculated one from the Alexandria database"}, "values": {"host_band_gap_eV": 0.48, "stable_charges": [1, 0], "transition_levels": [{"charges": "+1/0", "above_valence_band_eV": 0.48, "below_conduction_band_eV": 0.0, "kind": "shallow donor"}]}, "ground_state": {"method": "r²SCAN+rVV10", "program": "our DFT code", "energy_above_hull_meV_per_atom": 48, "magnetic_order": "none"}, "notes_on_the_results": {"notes": ["VASP then ran HSE06 on two of the defect's structures and on the perfect cell, with the atoms held. Those are the states that were stable in r²SCAN or might become so, and the hybrid hasn't tested any other charge. The valence-band top is the perfect cell's highest level, moved by r²SCAN's step from its k-point to the true top, and the gap of 0.5 eV is HSE06's by our DFT code. These values leave out spin–orbit coupling, which hardly changes the ground state's gap.", "As the Fermi level rises through the gap, the defect's charge goes from +1 to 0. (+1/0) is shallow: no deeper state of its electron was found, and a hydrogen-like model with a calculated band mass of 0.18 free-electron masses binds it by under 0.01 eV. No negative state was found to be stable in the gap.", "Counting from the valence-band top, the study from r²SCAN+rVV10's energies, in the same gap, has (+1/0) shallow, under 0.01 eV from the conduction-band bottom by a hydrogen-like model.", "At a charge of +1, it has 8 Ba at 3.48 to 3.55 Å and 6 Ag at 4.17 Å, where Sb had 8 Ba at 3.58 Å and 6 Ag at 4.13 Å.", "In HSE06 some of the charge is in a band at a charge of 0, so that state is left out.", "At a charge of −1 the extra electrons spread widely from each of the search's usual starting structures that settled in PBEsol, whose conduction band lies too low. So four distorted starting structures were relaxed again at a k-point where that band lies 0.21 eV higher. None gave a settled structure with those electrons localised in the gap. A DX centre isn't ruled out.", "These further numbers aren't settled. A state at a charge of 0 isn't counted, since some of the charge is in a band. If it is counted, then by HSE06's own states, at +1 and 0, (+1/0) lies 0.08 eV inside the conduction band. The energy of so spread an electron depends on the cell. At its one k-point, the perfect crystal's lowest empty level lies 0.27 eV above the conduction-band bottom, and the electron gains up to 0.08 eV by exchange with itself.", "The remaining notes are on the crystal's structure and ground state.", "In r²SCAN+rVV10, a gap as narrow as this crystal's is often half the real one, or less."], "on_the_method": {"known_error": "Twenty donors' levels were 0.13 eV from measured ones on average, but the eight deeper than 0.1 eV were 0.3 off and the worst 1.2."}}, "run_times": {"this_property": ["Our DFT code, r²SCAN single point, 2 runs (4 atoms): 5 s (4×4×4 k-mesh) and 6 s (7×7×7 k-mesh) on 4 vCPUs (AMD EPYC).", "Our DFT code, r²SCAN single point with band energies, 4 runs (4 atoms, 6×6×6 k-mesh): from 5 s (bands at 7 k-points) to 8 s (bands at 49 k-points) on 4 vCPUs (AMD EPYC), summing to 26 s.", "Our DFT code, HSE06 single point with band energies (4 atoms, 5×5×5 k-mesh, bands at 5 k-points): 57 s on 16 vCPUs (AMD EPYC).", "Our DFT code, r²SCAN single point with band energies (4 atoms, 5×5×5 k-mesh, bands at 4 k-points): 5 s on 4 vCPUs (Intel Xeon).", "Our DFT code, r²SCAN DFPT Γ-point phonons, permittivity and Born charges with their ground state (4 atoms, 6×6×6 k-mesh, 9×9×9 k-mesh for the density and further k-points of its own for the field's response): 98 s on 4 vCPUs (Intel Xeon).", "pydefect, finite-size charge corrections, 10 runs: 2 s each on 4 vCPUs, summing to 20 s.", "Its runs, timed or not, include those on the perfect crystal, and the semilocal search for the defect's structures."]}}